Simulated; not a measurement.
{"formula": "CaCo2PtSi2", "space_group": "Imma", "property": "Bader charges", "method": {"name": "r²SCAN, with Bader's analysis of the density", "program": "our DFT code", "known_error": "In our tests on over 100 crystals, our DFT code's and VASP's mean charges of an element differed by 0.01 e in the median, and by about 0.3 e at most, in perchlorates, where our DFT code's match a calculation with all the electrons."}, "notes": ["A Bader charge is not an oxidation state: in a salt it's usually smaller, and in an alloy it also counts how the atoms share the space.", "Our own script averages the atoms' charges, and gives any maximum of the density on a bond between two like atoms of a non-metal or metalloid to those atoms.", "Electrons between the atoms, as in an electride, count as an atom's unless the density has a maximum there.", "The values leave out spin–orbit coupling.", "The remaining notes are on the crystal's structure and ground state.", "r²SCAN puts the magnetic metals Cr, Fe and Co too low in energy beside many of their compounds, so one that has been made can seem unstable, most of all where that element is among its competing phases."], "values": {"mean_charges_e": {"Ca": 1.4, "Co": -0.46, "Pt": -1.33, "Si": 0.43}, "mean_basin_volumes_Å3": {"Ca": 12.5, "Co": 13.8, "Pt": 22.5, "Si": 11.9}}, "structure": {"cell": {"a": 6.862, "b": 9.493, "c": 5.313}, "sites": [["Ca", "4e", 0, 0.25, 0.7252], ["Co", "8f", 0.2818, 0, 0], ["Pt", "4c", 0.25, 0.25, 0.25], ["Si", "8h", 0, 0.0632, 0.2013]], "relaxed_in": "r²SCAN", "starting_structure": "a calculated one, made by putting other elements into a structure from the Materials Project or the Crystallography Open Database and relaxing it with the learned potential PET-OMat"}, "ground_state": {"method": "r²SCAN", "program": "our DFT code", "energy_above_hull_meV_per_atom": 23, "magnetic_order": "none"}, "run_times": {"this_property": ["Our DFT code, r²SCAN single point with Bader charges (12 atoms, 576 k-points): 23 s on 16 vCPUs (AMD EPYC)."]}}